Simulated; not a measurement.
{"film": "amorphous In–Zn oxide (In:Zn = 1:1)", "defect": "one H in an oxygen vacancy", "method": "Plane-wave PAW DFT in VASP 6.6.1, with the potentials In_d, Ga_d_GW, Zn, O and H, at 450 eV, in a periodic amorphous cell of about 72 metal atoms, made self-consistent at the one k-point (¼, ¼, ¼). Each run begins with a rough one in PBEsol, which in a charged cell gives a BRMIX warning, as it starts from neutral atoms. Every run is a single point at a structure that r²SCAN relaxed in our DFT code, in a cell that a learned potential had quenched. A defect's structure is a minimum from a search about one site. It needn't be the lowest there, nor its charge the stable one. The cell has one defect for about 100 O, and a uniform background cancels any charge. Its O are matched to the perfect film's by the least movement, which also names any vacant site, and a distance from the defect is from the nearest of that site and its H. r²SCAN and LAK are meta-GGAs, and HSE06 is a screened hybrid. A quadrupole coupling, as NMR sees it, is C_Q = eQV_zz/h, where V_zz is the largest principal value in size of the electric field gradient at the nucleus, with the atoms at rest and no spin. η is that tensor's asymmetry, from 0 to 1, and near 1 the sign of C_Q means little. Q is 2.85783 for ²H, −25.58 for ¹⁷O, 772 for ¹¹⁵In, 107 for ⁷¹Ga and 122 for ⁶⁷Zn, in mb (Pyykkö, Mol. Phys. 116, 1328, 2018), the last good to 8%. The cores are frozen, so their polarisation is left out. The atoms described are any H, any hydroxyl's O, the nearest metal to any H on metal and, where electrons are trapped, the nearby metal or pair of metals whose spheres gain most s electrons in r²SCAN. Beside an H, those must also match the metals that hold the electrons in our DFT code. If that leaves no O or no metal, the most changed one is added, which is that within 4 Å whose 1s level the defect moves most, up or down. In, Ga and Zn count as bonded to O within 2.65, 2.35 and 2.5 Å, and to H within 2.45, 2.2 and 2.25, and H to O within 1.3.", "film's_making": "The film is modelled by 7 cubic, periodic and stoichiometric cells of 162 atoms, with no surface and no hydrogen of their own. A learned potential cooled each from a melt, at 10 K/ps from 1,900 to 700 K, at no pressure. 5 more of this film's cells were dropped for beginning to crystallise. r²SCAN relaxed the cells to zero pressure, though a cube keeps a shear stress of about 1 GPa, and aged them: it put a vacancy (neutral, and +2) or a proton at each O, or a hydride beside each metal atom, relaxed, undid that and relaxed again, and kept any form that was over 0.04 eV lower with no O–O or metal–metal bond. A wider search can still find lower ones. A sputtered or ALD film isn't made so, and its structure may differ.", "known_errors": "Against PySCF's r²SCAN with all electrons in 11 small molecules, the gradients at In, Ga and Zn were on average 10 to 12% too small with the usual potentials, and 2 to 4% with semicore ones, which free the next s and p shells. With either they were about 4% too small at O, and 3% too large at H. In four cells of amorphous InGaZnO₄, semicore potentials raised In's by 10%, Ga's by 9% and Zn's by 4%. No value here is corrected for that. In five defects' cells with the usual potentials, a cutoff of 600 eV or four k-points moved an element's in r²SCAN by under 1% on average. No larger cell was tried, and no second code has repeated a film.", "lab_check": "Against seven measured couplings of Zn, Ga and O in crystalline oxides and hydroxides, r²SCAN's median miss was 20%, which misses our bar of 15%, LAK's 20% and HSE06's 18%. r²SCAN's were 20 to 26% too small at three Ga, 43% at the one Zn, and up to 17% too large at three O. With semicore potentials, which we tried afterwards, its median miss was 18%. We found none at In or H, or in a film.", "series": "Quadrupole couplings: single H atoms in oxygen vacancies in amorphous In–Zn oxide (In:Zn = 1:1)", "cell": {"name": "cell 4, site 161", "atoms_with_no_defect": "In36 Zn36 O90", "side_Å": 12.76, "film's_density_g/cm³": 6.32}, "charge": "+1", "hydrogen_is": "H on metal", "metals_about_the_vacant_site_in_the_perfect_film": "InZn3", "atoms_within_4_Å_of_the_defect_or_described_below,_by_their_numbers_in_this_cell,_xyz_in_Å": "the vacant site: 0.05 0.49 -0.08; H 161: 0.00 0.00 0.00; Zn 53: -0.46 -0.41 1.51; Zn 45: 0.16 -0.76 -1.59; Zn 64: 1.44 2.01 -0.54; O 158: -0.31 2.81 -0.40; O 137: 0.55 0.99 -2.40; Zn 54: -1.88 2.25 0.65; O 99: 2.09 -1.38 1.04; O 120: -1.68 -1.41 -1.80; O 96: -1.84 0.92 1.99; In 21: -1.25 2.04 -2.33; O 150: -0.92 -2.48 1.48; O 110: 1.70 -1.97 -1.59; In 33: 0.86 -2.95 0.31; O 136: -2.79 1.60 -1.01; Zn 37: -3.09 -0.32 -1.11; O 147: 3.14 1.06 -1.07; O 74: 0.33 -0.76 3.26; O 72: 2.50 2.77 0.96; In 35: 3.43 -1.05 -0.58", "about_this_form": ["The film doesn't go back once this defect is undone, so its changes include a lasting rearrangement."], "nuclei": [{"nucleus": "²H of atom 161", "is": "an H on metal", "neighbours_(and_how_many_O_each_metal_has)": "Zn at 1.63 Å (3 O), Zn at 1.76 Å (3 O); nearest O at 2.66 and 2.71 Å", "C_Q_MHz": {"r²SCAN": 0.071, "LAK": 0.073, "HSE06": 0.073}, "η": {"r²SCAN": 0.23, "LAK": 0.23, "HSE06": 0.24}}, {"nucleus": "¹⁷O of atom 137", "is": "the most changed O within 4 Å", "neighbours_(and_how_many_O_each_metal_has)": "Zn at 1.97 Å (3 O), In at 2.08 Å (5 O), In at 2.11 Å (5 O), Zn at 2.30 Å (5 O)", "from_the_defect_Å": 2.43, "in_the_perfect_film": "Zn at 2.04 Å (5 O), In at 2.06 Å (5 O), In at 2.09 Å (5 O), Zn at 2.10 Å (5 O)", "moved_from_there_Å": 0.41, "in_the_perfect_film_in_r²SCAN": {"C_Q_MHz": 2.99, "η": 0.92}, "C_Q_MHz": {"r²SCAN": 2.23, "LAK": 2.13, "HSE06": 2.33}, "η": {"r²SCAN": 0.65, "LAK": 0.62, "HSE06": 0.71}}, {"nucleus": "⁶⁷Zn of atom 53", "is": "the nearest metal to an H on metal", "neighbours": "O at 1.95, 1.98 and 2.12 Å; H at 1.63 Å; nearest metal In at 2.95 Å", "from_the_defect_Å": 1.63, "in_the_perfect_film": "O at 1.92, 1.96, 1.97 and 2.12 Å; nearest metal In at 2.96 Å", "moved_from_there_Å": 0.18, "in_the_perfect_film_in_r²SCAN": {"C_Q_MHz": 23.1, "η": 0.73}, "C_Q_MHz": {"r²SCAN": 25.5, "LAK": 26.2, "HSE06": 26.1}, "η": {"r²SCAN": 0.72, "LAK": 0.72, "HSE06": 0.74}}], "other_atoms_within_4_Å": {"columns": "the atom (and its neighbours), its distance from the defect in Å, C_Q in MHz in the perfect film in r²SCAN, the same here in r²SCAN, LAK and HSE06, and η here in r²SCAN", "rows": ["Zn 45 (3 O and 1 H, was 5 O) 1.76 13.0 16.8 16.7 16.7 0.32", "Zn 64 (5 O, was 4 O) 2.11 -23.1 34.9 35.8 35.2 0.58", "O 158 (In2Zn2, was In3Zn) 2.37 3.46 -2.16 -2.00 -2.24 0.80", "Zn 54 (4 O) 2.71 27.0 -19.6 -19.8 -20.4 0.92", "O 99 (In3) 2.71 4.69 4.85 4.56 5.10 0.43", "O 120 (InZn3) 2.84 2.97 2.98 2.85 3.05 0.05", "O 96 (Zn4) 2.84 -2.55 -2.06 -1.97 -2.11 0.59", "In 21 (5 O) 3.02 201 158 157 164 0.28", "O 150 (In3Zn) 3.03 2.98 2.91 2.68 3.11 0.70", "O 110 (In3Zn) 3.05 -1.81 -2.14 -2.02 -2.24 0.91", "In 33 (5 O) 3.09 -200 204 202 216 0.93", "O 136 (InZn3) 3.19 -2.75 -1.69 -1.60 -1.83 0.29", "Zn 37 (4 O) 3.30 17.8 -17.3 -17.5 -18.1 0.94", "O 147 (In2Zn2) 3.30 1.87 2.38 2.25 2.57 0.28", "O 74 (In2Zn2) 3.37 -1.00 -0.93 -0.93 -1.01 0.98", "O 72 (In3Zn) 3.50 3.34 -2.72 -2.49 -2.91 0.98", "In 35 (6 O) 3.64 -140 -128 -126 -135 0.84"]}, "run_times": ["r²SCAN ground state, with core levels and field gradients, in VASP, 2 runs (162 atoms): 439 to 848 s each on 16 vCPUs (Intel Xeon).", "LAK ground state, with core levels and field gradients, in VASP (162 atoms): 573 s on 16 vCPUs (Intel Xeon).", "HSE06 ground state, with core levels and field gradients, in VASP (162 atoms): 2,668 s on 16 vCPUs (Intel Xeon)."]}